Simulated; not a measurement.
{"material": "amorphous Sn₅₅In₂₄Hf₁₄Zn₇ oxide", "family": "amorphous oxide semiconductors", "design": {"base": "Sn", "second": "Zn", "second_percent": 7, "third": "In", "third_percent": 24, "fourth": "Hf", "fourth_percent": 14}, "nominal_atomic_percent": {"Hf": 4.98, "In": 8.54, "O": 64.41, "Sn": 19.57, "Zn": 2.49}, "method": "One cell of this glass, which learned potentials quenched from the melt and DFT then relaxed. One cell's values scatter about the glass's. Springs kept the hot anions from pairing. So fast a quench leaves more disorder than a real glass has, and the composition may really crystallise or unmix. VASP then calculated the cells in r²SCAN+rVV10 at one k-point, without spin. A cell counts as relaxed if no force is over 0.15 eV/Å. A learned potential proposes how the ions follow a strain or a field, and directions in which it slides are pinned. That can leave one cell's modulus a fifth too high. The moduli are Voigt's averages, an upper bound. Neighbours are counted within 1.32 times the cation's usual distance to its three nearest anions, and their means are over the cations. The mean bond length averages each kind of bond's median. The formation energy is from the elements' crystals and molecules, whose runs had their own cutoff and k-meshes, with no correction. The electrons' responses are plain r²SCAN's. ε∞ is from our DFT code, by perturbation theory on a 3×3×3 mesh, with the cells as VASP had relaxed them. The ions' part of κ is VASP's, with Born charges from a finite field at one k-point. The spectrum is VASP's, of independent electrons on a 3×3×3 mesh, with the empty bands raised by HSE06's shift. Tauc's line is fitted where α is 30,000 to 200,000 per cm, and no gap is given where it ends well below the cells' lowest transitions. The index is at 633 nm, from our DFT code's ε∞, with that spectrum's dispersion.", "check_against_measurements": {"summary": "Against measurements on dense films and bulk glasses of oxides and oxynitrides, this method's mean error, and its root-mean-square error in a change, were: density 1% low and 5% (45 cases); Young's modulus 18% low and 21% (29 cases); index 1% high and 3% (34 cases); dielectric constant κ 3% low and 37% (76 cases); Tauc gap 13% low and 23% (31 cases, and 1 with no value). Over amorphous materials of all sorts, they were 1% high and 2% for 50 bond lengths, and 1% high and 13% for 53 coordination numbers. No formation energy or thermal conductivity was compared. Those cases had ε∞ from VASP's finite field at one k-point, so the index and κ with our DFT code's ε∞ haven't been compared with measurements.", "properties": {"density": {"bar": "met", "least_change_taken_as_resolved": "12%"}, "Young's modulus": {"bar": "missed, with an error in a change of 21% (23% among films), against a bar of 11% and 64% for predicting no change", "least_change_taken_as_resolved": "26%"}, "refractive index": {"bar": "missed, with an error in a change of 4.1% among films, against a bar of 3.5% and 19% for predicting no change", "least_change_taken_as_resolved": "7%"}, "dielectric constant κ": {"bar": "missed, with an error in a change of 37% (45% among films), against a bar of 15% and 90% for predicting no change", "least_change_taken_as_resolved": "57%"}, "mean bond length": {"bar": "missed, with an error in a change of 2.7% among films, against a bar of 2% and 22% for predicting no change", "least_change_taken_as_resolved": "4%"}, "mean coordination number": {"bar": "missed, with an error in a change of 13% (15% among films), against a bar of 10% and 69% for predicting no change", "least_change_taken_as_resolved": "17%"}}}, "atoms_in_the_cell": {"Hf": 5, "In": 8, "O": 62, "Sn": 19, "Zn": 2}, "density_g_per_cm3": 6.926, "youngs_modulus_gpa": 135.982, "mean_coordination": 5.765, "mean_bond_length_angstrom": 2.086, "formation_energy_ev_per_atom": -2.062, "static_dielectric_constant": 14.376, "refractive_index": 2.096, "tauc_gap_ev": 2.781, "bulk_modulus_gpa": 126.291, "shear_modulus_gpa": 51.487, "electronic_dielectric_constant": 4.213, "hse06_gap_between_levels_at_gamma_ev": 2.522, "failures": [], "structure_from_the_learned_potential": {"cubic_cell_side_angstrom": 10.762, "positions_angstrom": {"Hf": [[8.244, 5.341, 7.904], [8.925, 4.096, 2.151], [4.958, 1.864, 3.178], [7.92, 8.855, 6.246], [5.673, 6.395, 9.94]], "In": [[7.948, 1.0, 0.362], [9.955, 6.662, 4.915], [5.724, 0.234, 7.38], [1.443, 0.986, 4.943], [3.933, 7.627, 2.327], [1.555, 8.546, 10.56], [2.864, 0.026, 2.039], [3.261, 3.623, 0.793]], "O": [[5.407, 6.128, 5.254], [4.459, 2.958, 9.317], [2.939, 9.202, 3.423], [9.613, 3.377, 8.309], [7.638, 4.516, 3.977], [9.562, 5.905, 9.406], [7.129, 1.854, 9.325], [3.334, 7.653, 6.36], [4.942, 3.463, 4.477], [7.291, 7.064, 7.343], [3.082, 4.692, 6.188], [7.803, 10.039, 4.534], [8.502, 2.171, 5.985], [1.706, 4.849, 0.298], [6.845, 1.797, 3.924], [3.325, 9.535, 0.486], [10.16, 5.529, 1.078], [9.78, 8.867, 6.905], [10.345, 8.446, 0.536], [10.503, 5.164, 3.518], [5.861, 9.159, 6.374], [10.699, 0.935, 7.312], [5.202, 10.729, 2.721], [2.513, 1.582, 0.507], [5.116, 7.665, 0.632], [7.574, 2.973, 1.084], [7.751, 5.819, 1.823], [2.841, 2.145, 7.428], [9.335, 5.12, 6.235], [0.214, 8.121, 3.686], [9.533, 2.688, 3.456], [10.25, 2.957, 0.714], [7.777, 10.645, 7.446], [2.479, 6.553, 3.825], [1.339, 10.468, 9.434], [5.45, 2.038, 6.507], [8.581, 0.205, 2.225], [8.445, 8.358, 2.189], [4.883, 4.885, 0.233], [1.502, 7.932, 8.555], [7.026, 4.844, 9.51], [0.901, 6.984, 6.033], [4.368, 5.719, 8.156], [8.046, 7.384, 4.771], [6.544, 4.287, 7.048], [9.536, 0.652, 9.861], [5.826, 8.124, 3.288], [10.515, 0.064, 4.092], [1.186, 4.815, 8.206], [7.377, 7.476, 10.095], [2.077, 7.26, 1.345], [0.756, 10.64, 1.509], [0.842, 2.868, 5.526], [1.116, 2.633, 9.459], [4.966, 2.452, 1.306], [4.596, 0.061, 9.049], [1.767, 9.965, 6.041], [2.588, 4.196, 2.772], [6.655, 10.125, 0.561], [3.006, 1.377, 3.637], [4.905, 5.738, 2.764], [4.993, 8.036, 8.818]], "Sn": [[4.411, 3.617, 7.402], [0.509, 1.229, 10.757], [6.7, 6.318, 3.571], [8.81, 1.502, 8.047], [5.244, 7.294, 6.887], [6.809, 3.259, 5.37], [8.849, 7.051, 0.504], [1.967, 8.267, 4.862], [10.157, 9.454, 2.419], [0.615, 9.711, 7.696], [6.117, 3.324, 10.461], [0.036, 4.407, 10.027], [2.222, 6.315, 7.421], [5.094, 9.383, 10.325], [6.891, 9.629, 2.632], [1.243, 5.657, 2.204], [3.775, 5.068, 4.293], [0.949, 2.869, 7.492], [8.741, 1.032, 4.199]], "Zn": [[3.166, 1.356, 9.3], [9.999, 3.776, 5.018]]}}, "structure_relaxed_by_dft": {"cubic_cell_side_angstrom": 10.755, "positions_angstrom": {"Hf": [[8.248, 5.325, 7.896], [8.919, 4.095, 2.149], [4.958, 1.865, 3.176], [7.919, 8.837, 6.25], [5.671, 6.391, 9.924]], "In": [[7.934, 0.991, 0.365], [9.95, 6.651, 4.913], [5.717, 0.233, 7.369], [1.445, 0.984, 4.938], [3.931, 7.626, 2.329], [1.554, 8.56, 10.559], [2.864, 0.038, 2.035], [3.263, 3.63, 0.786]], "O": [[5.403, 6.114, 5.253], [4.46, 2.946, 9.304], [2.932, 9.208, 3.422], [9.584, 3.385, 8.31], [7.64, 4.506, 3.969], [9.562, 5.914, 9.392], [7.121, 1.851, 9.316], [3.333, 7.653, 6.348], [4.945, 3.463, 4.471], [7.283, 7.055, 7.347], [3.078, 4.69, 6.184], [7.802, 10.025, 4.537], [8.499, 2.164, 5.988], [1.704, 4.859, 0.286], [6.844, 1.793, 3.924], [3.327, 9.54, 0.485], [10.144, 5.532, 1.077], [9.785, 8.858, 6.907], [10.337, 8.445, 0.535], [10.495, 5.158, 3.509], [5.861, 9.154, 6.356], [10.692, 0.939, 7.316], [5.201, 10.717, 2.733], [2.501, 1.595, 0.518], [5.09, 7.649, 0.621], [7.573, 2.969, 1.082], [7.742, 5.813, 1.819], [2.834, 2.141, 7.421], [9.338, 5.107, 6.23], [0.218, 8.109, 3.675], [9.536, 2.673, 3.442], [10.246, 2.973, 0.72], [7.772, 10.626, 7.455], [2.479, 6.552, 3.824], [1.346, 10.475, 9.433], [5.446, 2.039, 6.496], [8.58, 0.203, 2.223], [8.441, 8.348, 2.192], [4.88, 4.883, 0.227], [1.516, 7.932, 8.553], [7.035, 4.841, 9.513], [0.9, 6.976, 6.035], [4.358, 5.713, 8.161], [8.039, 7.37, 4.775], [6.554, 4.281, 7.051], [9.532, 0.657, 9.863], [5.819, 8.115, 3.279], [10.507, 0.055, 4.101], [1.183, 4.811, 8.194], [7.372, 7.483, 10.083], [2.074, 7.261, 1.339], [0.753, 10.631, 1.512], [0.845, 2.867, 5.519], [1.1, 2.635, 9.453], [4.969, 2.437, 1.295], [4.601, 0.064, 9.048], [1.763, 9.958, 6.04], [2.574, 4.193, 2.764], [6.643, 10.114, 0.567], [3.01, 1.386, 3.64], [4.9, 5.722, 2.757], [4.988, 8.039, 8.802]], "Sn": [[4.406, 3.612, 7.397], [0.503, 1.242, 0.011], [6.693, 6.309, 3.57], [8.8, 1.5, 8.048], [5.239, 7.293, 6.875], [6.812, 3.258, 5.368], [8.841, 7.054, 0.504], [1.965, 8.261, 4.86], [10.148, 9.448, 2.424], [0.62, 9.713, 7.698], [6.115, 3.32, 10.452], [0.035, 4.411, 10.013], [2.226, 6.314, 7.419], [5.093, 9.373, 10.313], [6.889, 9.623, 2.637], [1.238, 5.662, 2.196], [3.767, 5.06, 4.286], [0.946, 2.867, 7.485], [8.734, 1.029, 4.2]], "Zn": [[3.154, 1.339, 9.296], [9.991, 3.763, 5.006]]}}, "run_times": ["r²SCAN response to a field in our DFT code, 4 runs (96 to 98 atoms): 31 to 39 s each on one H100."]}